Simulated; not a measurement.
{"formula": "Rb2KScF6", "space_group": "I4/m", "property": "refractive index and optical absorption", "method": {"name": "r²SCAN by independent particles, moved to HSE06's gap, without excitons, local fields, phonons or spin–orbit coupling", "program": "dft", "known_error": "In our tests on 54 crystals with direct gaps over 1.2 eV, it missed the refractive index measured below the gap by 3% on average, while Abbe numbers were about a quarter too high, and absorption near the edge was often only half the measured."}, "notes": ["The onsets rest on HSE06's gap, which is too narrow in such halides, and leave out excitons, which lower a real edge and so take back part of that error. In our tests on five, that gap lay from 1.5 eV under the measured edge of absorption to 0.3 above it.", "The remaining notes are on the crystal's structure and ground state.", "The gap of a halide in r²SCAN is typically 25 to 35% too narrow, by our tests."], "structure": {"cell": {"a": 6.298, "c": 9.151}, "sites": [["Rb", "4d", 0, 0.5, 0.25], ["K", "2a", 0, 0, 0], ["Sc", "2b", 0, 0, 0.5], ["F", "4e", 0, 0, 0.2789], ["F", "8h", 0.2239, 0.3379, 0]], "relaxed_in": "r²SCAN", "starting_structure": "a measured one from the Crystallography Open Database"}, "values": {"refractive_index_at_long_wavelengths": 1.44, "electronic_permittivity": 2.07, "refractive_index_at_589_nm": 1.45, "birefringence_at_long_wavelengths": 0.002, "birefringence_at_589_nm": 0.002, "abbe_number": 90, "onset_of_direct_absorption_at_1_per_μm_eV": 9.02, "onset_above_band_gap_eV": 0.2, "onset_of_direct_absorption_at_10_per_μm_eV": 9.43, "direct_absorption_at_589_nm_per_μm": 0, "efficiency_of_an_ideal_solar_cell_0.5_μm_thick_by_direct_absorption_percent": 0.0}, "ground_state": {"method": "r²SCAN", "program": "dft", "energy_above_hull_meV_per_atom": 0, "magnetic_order": "none"}, "notes_on_the_results": {"notes": ["Every transition is moved up by 1.27 eV, which makes the least direct gap 8.88 eV, as in HSE06. The band gap in HSE06 is 8.82 eV, and without phonons nothing is absorbed between the two.", "The transition across r²SCAN's least direct gap, at Γ, is forbidden or nearly so: its Kane energy 2|p|²/m is under 0.01 eV. The first transition at that point whose mean Kane energy is 1 eV or more lies 0.13 eV higher.", "The polarisations' onsets lie close together: their spread, from where one reaches 1 per μm to where all do, is 0.01 eV.", "Up to 16 eV, the mean ε₂, smoothed, has peaks of 3.9 at 9.7 eV, 0.97 at 10.3 eV, 2.4 at 11.7 eV and 2.5 at 12.3 eV."]}, "run_times": {"this_property": ["HSE06 single point with band energies (10 atoms, 3×3×3 k-mesh, bands at 4 k-points): 8 s on 16 vCPUs (AMD EPYC).", "r²SCAN single point with independent-particle optics, 2 runs (10 atoms, 5×5×5 k-mesh): 8 s (1 k-point for the optics, 34 empty bands) and 85 s (50 empty bands) on 4 vCPUs (AMD EPYC).", "Together these used 8.3 vCPU-minutes."]}}